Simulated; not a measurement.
{"formula": "V6Mo5Ru", "space_group": "Immm", "property": "Bader charges", "method": {"name": "r²SCAN, with Bader's analysis of the density", "program": "our DFT code", "known_error": "In our tests on over 100 crystals, our DFT code's and VASP's mean charges of an element differed by 0.01 e in the median, and by about 0.3 e at most, in perchlorates, where our DFT code's match a calculation with all the electrons."}, "notes": ["Sites are numbered by element in the order of the structure's list, and are given only where an element's atoms differ by 0.05 e or more.", "A Bader charge is not an oxidation state: in a salt it's usually smaller, and in an alloy it also counts how the atoms share the space.", "Our own script averages the atoms' charges, and gives any maximum of the density on a bond between two like atoms of a non-metal or metalloid to those atoms.", "Electrons between the atoms, as in an electride, count as an atom's unless the density has a maximum there."], "values": {"mean_charges_e": {"V": 0.73, "Mo": -0.59, "Ru": -1.42}, "charges_of_unlike_sites_e": {"V1": 0.76, "V2": 0.71, "Mo1": -0.57, "Mo2": -0.64, "Mo3": -0.55}, "mean_basin_volumes_Å3": {"V": 10.4, "Mo": 17.5, "Ru": 19.1}}, "structure": {"cell": {"a": 4.308, "b": 6.087, "c": 12.912}, "sites": [["V", "4g", 0, 0.2502, 0], ["V", "8l", 0, 0.2498, 0.334], ["Mo", "2b", 0, 0.5, 0.5], ["Mo", "4i", 0, 0, 0.1667], ["Mo", "4j", 0.5, 0, 0.3347], ["Ru", "2c", 0.5, 0.5, 0]], "relaxed_in": "r²SCAN", "starting_structure": "a calculated one from the Alexandria database"}, "ground_state": {"method": "r²SCAN", "program": "our DFT code", "energy_above_hull_meV_per_atom": 0, "magnetic_order": "none"}, "run_times": {"this_property": ["Our DFT code, r²SCAN single point with Bader charges (12 atoms, 540 k-points): 16 s on 16 vCPUs (AMD EPYC)."]}}